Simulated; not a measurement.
{"formula": "FeGeP6", "space_group": "C2/m", "property": "Mössbauer parameters", "of": {"nucleus": "57Fe"}, "method": {"name": "r²SCAN", "program": "dft", "known_error": "In our tests its isomer shifts missed 37 measured ones by 0.07 mm/s on average, and its splittings were typically a quarter off, but far more in FeSi, FeP and FeSe and where d orbitals are nearly degenerate."}, "notes": ["The parameters are for atoms at rest. Velocities are for the γ ray of 14.41 keV. The splitting has the sign of eQVzz, for the excited level's tabulated quadrupole moment Q of +160 mb (Stone, IAEA, INDC(NDS)-0833, 2021).", "The isomer shift is against α-iron, at room temperature, from the density at the nucleus by a straight line that is fitted to the measured shifts of 37 sites.", "Where the asymmetry is near 1, the signs and Vzz's axis say little.", "The remaining notes are on the crystal's structure and ground state.", "r²SCAN puts the magnetic metals Cr, Fe and Co too low in energy beside many of their compounds, so one that has been made can seem unstable, most of all where that element is among its competing phases."], "values": {"sites": {"Fe": {"isomer_shift_mm_per_s": 0.1, "quadrupole_splitting_mm_per_s": -0.38, "Vzz_1e21_V_per_m2": -2.01, "asymmetry": 0.91, "Vzz_axis": "at 15° to its shortest bond (to P)"}}}, "structure": {"cell": {"a": 11.237, "b": 8.006, "c": 7.991, "beta": 134.41}, "sites": [["Fe", "4e", 0.25, 0.25, 0], ["Ge", "4f", 0.25, 0.25, 0.5], ["P", "4i", 0.1307, 0, 0.2591], ["P", "4i", 0.1571, 0, 0.0122], ["P", "8j", 0.0215, 0.3622, 0.8794], ["P", "8j", 0.1354, 0.1441, 0.6562]], "relaxed_in": "r²SCAN", "starting_structure": "a calculated one from the Alexandria database"}, "ground_state": {"method": "r²SCAN", "program": "dft", "energy_above_hull_meV_per_atom": 100, "magnetic_order": "none"}, "notes_on_the_results": {"notes": ["By Löwdin's projections, Fe's d orbitals hold 7.13 electrons, and dxy + dx²−y² − (dxz + dyz)/2 − dz² is −0.03, with z along the axis of Vzz. These counts move charge from anions to cations, so they compare only between sites with like neighbours, and to about 0.03 electron. A positive imbalance makes Vzz more positive, but uneven p orbitals, which aren't counted, often outweigh it."]}, "run_times": {"this_property": ["r²SCAN single point with electric field gradients, 2 runs (16 atoms): 16 s (7×7×7 k-mesh) and 29 s (9×9×9 k-mesh) on 16 vCPUs (Intel Xeon).", "r²SCAN single point (16 atoms, 7×7×7 k-mesh): 21 s on 16 vCPUs (Intel Xeon).", "Together these used 18 vCPU-minutes."]}}